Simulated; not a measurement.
{"formula": "Sr2GaNbO6", "space_group": "I4/m", "property": "point defect", "of": {"defect": "O vacancy", "site": ["O", "4e", 0, 0, 0.2501]}, "method": {"name": "DD-RSH-CAM supercell at one k-point, with the atoms held where r²SCAN left them after a search in PBEsol, and corrected for its size", "program": "VASP 6.6.1, with our DFT code for the band gap and the permittivities, and pydefect 0.10.1 for the correction", "known_error": "Seven anion vacancies' levels were 0.2 eV from measured ones on average."}, "notes": ["A charge more negative than −2 would be unusual for this defect, and isn't counted.", "Each charge's spin was chosen at a k-point that splits degenerate levels, and in PBEsol unless another came close there, so a higher one may be the true one.", "The remaining notes are on the crystal's structure and ground state.", "In a wide-gap oxide of Ti, V, Nb, Ta, Mo or W, the gap in r²SCAN is typically 0 to 15% below the measured edge of absorption, by our tests."], "caution": "Some of these results are doubtful; see the notes after them.", "structure": {"cell": {"a": 5.562, "c": 7.929}, "sites": [["Sr", "4d", 0, 0.5, 0.25], ["Ga", "2a", 0, 0, 0], ["Nb", "2b", 0, 0, 0.5], ["O", "4e", 0, 0, 0.2501], ["O", "8h", 0.2218, 0.2779, 0]], "relaxed_in": "r²SCAN", "starting_structure": "a calculated one from the Materials Cloud three-dimensional crystals database, as copied in the data set Massive Atomic Diversity"}, "values": {"host_band_gap_eV": 6.12, "stable_charges": [2, 0, -1, -2], "further_charges_may_be_stable": true, "transition_levels": [{"charges": "+2/0", "above_valence_band_eV": 4.36, "below_conduction_band_eV": 1.76}, {"charges": "0/-1", "above_valence_band_eV": 4.66, "below_conduction_band_eV": 1.47}, {"charges": "-1/-2", "above_valence_band_eV": 5.19, "below_conduction_band_eV": 0.93}]}, "ground_state": {"method": "r²SCAN", "program": "our DFT code", "energy_above_hull_meV_per_atom": 0, "magnetic_order": "none"}, "notes_on_the_results": {"notes": ["Charges from +2 to −4 were calculated, in a supercell of 60 atoms whose images lie 9.6 Å apart. There, at one mean-value k-point, away from Γ, VASP relaxed 23 defect structures with PBEsol, and then, with r²SCAN, the best at each charge that the defect held. A relaxation stops, often at its first step in the second functional, once it is predicted to gain under 4 meV more in the first or 8 meV in the second, and that gain is counted. One that runs out of steps may have up to 50 meV left. The size correction (after Kumagai and Oba) uses a static permittivity of 28 to 31 by axis. Of two sites it is on the one that is lowest at a charge of +2, by 0.04 eV in PBEsol. Its other charges were started only there, and on another site its levels may differ.", "VASP then ran DD-RSH-CAM on seven of the defect's structures and on the perfect cell, with the atoms held. Those are the states that were stable in r²SCAN or might become so, and the hybrid hasn't tested any other charge. The valence-band top is the perfect cell's highest level, moved by r²SCAN's step from its k-point to the true top, and the gap of 6.1 eV is DD-RSH-CAM's by our DFT code. DD-RSH-CAM's share of exact exchange falls from 100% at short range to 23% at long range, which is the inverse of the crystal's electronic permittivity, and is half way between at 0.3 Å. Where a band edge is made of d levels whose shell isn't full, DD-RSH-CAM's gap can be far too wide: by 1 to 3 eV in the monoxides from MnO to NiO (Liu et al., 2020, J. Phys.: Condens. Matter 32, 015502). In our tests it is 0.7 eV too wide in TiO₂, whose shell is empty, and in LiCoO₂, whose cobalt has no moment, it is 6.5 eV where HSE06 gives 4.2.", "As the Fermi level rises through the gap, the defect's charge seems to go from +2 to 0, then −1, then −2, then −3. (+2/0) lies 4.36 eV above the valence-band top and 1.76 eV below the conduction-band bottom. It takes more than one electron at once, but there the charge +1 lies 0.01 eV higher, so near that a negative U isn't shown. (0/−1) lies 4.66 eV above the valence-band top and 1.47 eV below the conduction-band bottom. (−1/−2) lies 5.19 eV above the valence-band top and 0.93 eV below the conduction-band bottom. (−2/−3) isn't settled, and came out 5.52 eV above the valence-band top and 0.60 eV below the conduction-band bottom.", "Counting from the valence-band top, the study from r²SCAN's energies, in HSE06's gap of 5.0 eV, has (+2/0) at 3.49 eV; (0/−1) at 4.16 eV; (−1/−2) at 4.47 eV. That puts (+2/0) 1.47 eV, (0/−1) 0.79 eV and (−1/−2) 0.48 eV below HSE06's conduction-band bottom.", "At a charge of +2, its nearest Ga (at first 1.98 Å away) moves about 0.15 Å outwards, and its nearest Nb (at first 1.98 Å away) moves about 0.15 Å outwards. At a charge of 0, its nearest Ga (at first 1.98 Å away) moves about 0.6 Å inwards, and its nearest Nb (at first 1.98 Å away) moves by under 0.05 Å on average. At a charge of −1, with one unpaired electron and 80% of the atoms' spin on one Nb, its nearest Ga (at first 1.98 Å away) moves about 0.65 Å inwards, and its nearest Nb (at first 1.98 Å away) moves about 0.15 Å inwards. At a charge of −2, with two unpaired electrons and 85% of the atoms' spin on one Nb, its nearest Ga (at first 1.98 Å away) moves about 0.7 Å inwards, and its nearest Nb (at first 1.98 Å away) moves about 0.3 Å inwards. At a charge of −3, with three unpaired electrons and 85% of the atoms' spin on two Nb, its nearest Ga (at first 1.98 Å away) moves about 0.75 Å inwards, and its nearest Nb (at first 1.98 Å away) moves about 0.3 Å inwards.", "At a charge of −3, DD-RSH-CAM leaves a force of 1.9 eV/Å, net of any in the perfect cell, on an atom, so that state might gain up to some tenths of an eV by relaxing.", "At a charge of −3 the defect has more electrons than its kind usually holds. The extra electrons may be trapped on the host's atoms beside it, and no run shows whether they would be lower if trapped far away.", "In the study in r²SCAN, the last electron at a charge of −2 is bound hardly more deeply, if at all, than one that traps itself in the perfect crystal, which gains 0.55 eV with its self-interaction avoided. So it may belong or pass to the host, and that charge may not be stable."]}, "run_times": {"this_property": ["Our DFT code, r²SCAN DFPT permittivity and Born charges with their ground state (10 atoms, 4×4×4 k-mesh, further k-points of its own for the field's response): 17 s on 4 vCPUs (AMD EPYC).", "Our DFT code, RPA@r²SCAN dielectric matrix at one q-point with its ground state (10 atoms, 4 k-points, 1,101 empty bands, 150 eV screening cutoff): 14 s on 16 vCPUs (AMD EPYC).", "Our DFT code, DD-RSH-CAM single point (10 atoms, 4×4×4 k-mesh): 18 s on 16 vCPUs (AMD EPYC).", "Our DFT code, DD-RSH-CAM's screened stand-in single point with band energies (10 atoms, 4×4×4 k-mesh, bands at 4 k-points): 45 s on 16 vCPUs (AMD EPYC).", "Our DFT code, r²SCAN single point (10 atoms, 4×4×4 k-mesh): 7 s on 4 vCPUs (AMD EPYC).", "Our DFT code, HSE06 single point with band energies (10 atoms, 4×4×4 k-mesh, bands at 4 k-points): 27 s on 16 vCPUs (AMD EPYC).", "Our DFT code, r²SCAN single point with band energies (10 atoms, 6×6×6 k-mesh, bands at 4 k-points): 10 s on 4 vCPUs (AMD EPYC).", "Our DFT code, r²SCAN DFPT Γ-point phonons, permittivity and Born charges with their ground state (10 atoms, 4×4×4 k-mesh, further k-points of its own for the field's response): 14 s on 16 vCPUs (AMD EPYC).", "pydefect, finite-size charge corrections, 32 runs: 2 to 3 s each on 4 vCPUs, summing to 72 s.", "Its runs, timed or not, include those on the perfect crystal, and the semilocal search for the defect's structures."]}}